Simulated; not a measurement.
{"formula": "Sr2Pd3PtSn4", "space_group": "P-4m2", "property": "optical response and colour of a metal", "method": {"name": "r²SCAN", "program": "dft", "known_error": "In our tests on 21 metals, its reflectance near 633 nm missed the measured one by 4 percentage points in the median, but by 19 to 28 in copper, TiN and AuAl₂, and in an earlier test by 38 in VN."}, "notes": ["The spectrum is that of independent particles, without local fields or spin–orbit coupling. The free electrons' damping isn't calculated, but taken as 0.1 eV. The transitions between bands are smeared by 0.1 eV, and their lifetimes, which would smooth peaks and dips, are left out.", "A reflectance is a flat surface's at normal incidence, and the colour is that of its mirror reflection in daylight. They and ε are means over polarisations. The film is free-standing and has that mean ε, and the sunlight is AM1.5G. The sphere is far smaller than the wavelength, and a value for a range is a mean over photon energy.", "The lowest plasmon is taken as the first energy at which ε₁ rises through zero with an ε₂ under 2, or under 5 if that zero is sharp. The strongest peak of energy loss can lie far higher. Over 8 eV ε₁ often grazes zero, so the plasmon can be many eV wide, and another zero could have counted. Its energy hasn't been tested against measurement."], "values": {"unscreened_plasma_energy_of_free_electrons_eV": 4.93, "least_unscreened_plasma_energy_over_polarisations_eV": 3.12, "polarisation_of_plasmon_and_onset": "across c", "lowest_plasmon_eV": 11.96, "interband_onset_eV": null, "reflectance_percent": {"450 nm": 45, "550 nm": 62, "633 nm": 70, "650 nm": 71}, "permittivity_at_633_nm": {"ε1": -10, "ε2": 9.4}, "interband_ε2": {"0.5 eV": 46, "0.75 eV": 58, "1 eV": 35, "1.25 eV": 28, "1.5 eV": 18, "2 eV": 8.7, "3 eV": 4.8, "5 eV": 7.2}, "plasmonic_quality_−ε1/ε2_at_633_nm": 1.1, "colour_CIELAB": {"L*": 83, "a*": -1, "b*": 17, "C*": 17}, "sunlight_absorbed_by_an_opaque_piece_percent": 33, "daylight_through_a_10_nm_film_percent": 45, "width_of_hyperbolic_range_eV": 0.0, "absorption_of_a_small_sphere_in_water_um2_per_um3": {"400 to 700 nm": 36, "700 to 1350 nm": 4.2}, "mean_interband_ε2_from_800_to_2500_nm": 37}, "structure": {"cell": {"a": 4.619, "c": 10.887}, "sites": [["Sr", "2g", 0, 0.5, 0.2445], ["Pd", "1a", 0, 0, 0], ["Pd", "2g", 0, 0.5, 0.6318], ["Pt", "1b", 0.5, 0.5, 0], ["Sn", "1c", 0.5, 0.5, 0.5], ["Sn", "1d", 0, 0, 0.5], ["Sn", "2g", 0, 0.5, 0.8773]], "relaxed_in": "r²SCAN", "starting_structure": "a calculated one from the Alexandria database"}, "ground_state": {"method": "r²SCAN", "program": "dft", "energy_above_hull_meV_per_atom": 11, "magnetic_order": "none"}, "notes_on_the_results": {"notes": ["The free electrons' plasma energy is 4.93 eV (5.6 across c and 3.1 along c). The plasmon is given for light polarised across c, where the crystal conducts best. That polarisation's ε₁ first rises through zero at 3.42 eV, but with an ε₂ of 5.0 that is too damped to count as a plasmon. The lowest zero that is sharp, or has little loss, is the plasmon at 11.96 eV. By axis, the lowest plasmons are: none under 8 eV (a zero at 3.42 eV is too damped) across c and 2.94 eV (a zero at 0.46 eV is too damped) along c.", "Up to 8 eV, the mean ε₂ of the transitions between bands has a local peak of 7.4 at 4.8 eV. For light polarised across c, the ε₂ of the transitions between bands is already over 1 at 0.3 eV, the lowest energy that is looked at, so no onset is given. A clear window, in which it stays under 1 just above the plasmon, is looked for only where the plasmon lies under 5 eV.", "At 633 nm, depending on the polarisation, it reflects 71% across c and 67% along c, a contrast of 4 points.", "Between 0.5 and 5 eV, a small sphere of it in water absorbs with its most prominent peak at 2.70 eV, where its cross-section for each volume is 58 μm² per μm³ and ε is −2.9 + 3.5i for the polarisation that absorbs most. The sphere's plasmon needs ε₁ near −3.5 and a small ε₂.", "From 7.04 eV to 7.52 eV, ε₁ is negative for one polarisation and positive for another, and that is the widest of several such stretches. But to count as hyperbolic it has to be larger in size than ε₂ in both, and no such range is 0.05 eV wide. Within that stretch it comes nearest at 7.32 eV, where ε is −0.64 + 4.3i across c and 0.43 + 3.9i along c."]}, "run_times": {"this_property": ["r²SCAN single point with independent-particle optics (10 atoms, 256 k-points, 128-point k-mesh for the optics, 174 bands, k·p interpolation between the k-points): 2.8 min on 4 vCPUs (AMD EPYC)."]}}